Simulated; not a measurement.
{"formula": "AuSb2Se", "space_group": "C2/m", "property": "Bader charges", "method": {"name": "r²SCAN, with Bader's analysis of the density", "program": "our DFT code", "known_error": "In our tests on over 100 crystals, our DFT code's and VASP's mean charges of an element differed by 0.01 e in the median, and by about 0.3 e at most, in perchlorates, where our DFT code's match a calculation with all the electrons."}, "notes": ["A Bader charge is not an oxidation state: in a salt it's usually smaller, and in an alloy it also counts how the atoms share the space.", "Our own script averages the atoms' charges, and gives any maximum of the density on a bond between two like atoms of a non-metal or metalloid to those atoms.", "Electrons between the atoms, as in an electride, count as an atom's unless the density has a maximum there.", "The values leave out spin–orbit coupling."], "values": {"mean_charges_e": {"Au": -0.72, "Sb": 0.65, "Se": -0.58}, "mean_basin_volumes_Å3": {"Au": 24.2, "Sb": 23.5, "Se": 26.5}}, "structure": {"cell": {"a": 6.962, "b": 4, "c": 7.36, "beta": 107.78}, "sites": [["Au", "2a", 0, 0, 0], ["Sb", "4i", 0.2593, 0, 0.7737], ["Se", "2d", 0, 0.5, 0.5]], "relaxed_in": "r²SCAN", "starting_structure": "a calculated one from the Alexandria database"}, "ground_state": {"method": "r²SCAN", "program": "our DFT code", "energy_above_hull_meV_per_atom": 110, "magnetic_order": "none"}, "notes_on_the_results": {"notes": ["The remaining notes are on the crystal's structure and ground state.", "The crystal's structure is within 0.1 Å of space group R-3m."]}, "run_times": {"this_property": ["Our DFT code, r²SCAN single point with Bader charges (4 atoms, 2,312 k-points): 20 s on 16 vCPUs (Intel Xeon)."]}}